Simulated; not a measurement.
{"formula": "Na2UZrN4", "space_group": "P2/m", "property": "Bader charges", "method": {"name": "r²SCAN, with Bader's analysis of the density", "program": "our DFT code", "known_error": "In our tests on over 100 crystals, our DFT code's and VASP's mean charges of an element differed by 0.01 e in the median, and by about 0.3 e at most, in perchlorates, where our DFT code's match a calculation with all the electrons."}, "notes": ["Sites are numbered by element in the order of the structure's list, and are given only where an element's atoms differ by 0.05 e or more.", "A Bader charge is not an oxidation state: in a salt it's usually smaller, and in an alloy it also counts how the atoms share the space.", "Our own script averages the atoms' charges, and gives any maximum of the density on a bond between two like atoms of a non-metal or metalloid to those atoms.", "The values leave out spin–orbit coupling.", "The remaining notes are on the crystal's structure and ground state.", "In our tests against measurement, r²SCAN bound U₂N₃ too strongly, by 0.12 to 0.15 eV per atom, though it had UN's formation energy right.", "The gap in r²SCAN is typically 20 to 30% too narrow, by our tests.", "With spin–orbit coupling a gap in r²SCAN is usually too narrow, so it needn't be nearer the real one than the gap without."], "values": {"mean_charges_e": {"Na": 0.85, "U": 2.47, "Zr": 2.34, "N": -1.63}, "charges_of_unlike_sites_e": {"N1": -1.6, "N2": -1.66}, "mean_basin_volumes_Å3": {"Na": 8.7, "U": 15.3, "Zr": 11.4, "N": 16.8}}, "structure": {"cell": {"a": 5.756, "b": 3.428, "c": 5.926, "beta": 108.19}, "sites": [["Na", "1a", 0, 0, 0], ["Na", "1e", 0.5, 0.5, 0], ["U", "1f", 0, 0.5, 0.5], ["Zr", "1g", 0.5, 0, 0.5], ["N", "2m", 0.2235, 0, 0.6892], ["N", "2n", 0.2613, 0.5, 0.313]], "relaxed_in": "r²SCAN", "starting_structure": "a calculated one from the Alexandria database"}, "ground_state": {"method": "r²SCAN", "program": "our DFT code", "energy_above_hull_meV_per_atom": 0, "magnetic_order": "none"}, "run_times": {"this_property": ["Our DFT code, r²SCAN single point with Bader charges (8 atoms, 336 k-points): 40 s on 4 vCPUs (Intel Xeon)."]}}